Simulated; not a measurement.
{"formula": "Y3Rh2Si2", "space_group": "Pbcm", "property": "magnetic moments under pressure", "method": {"name": "r²SCAN, from cells of slightly less and more volume with the shape and atoms relaxed, at 0 K", "program": "dft", "known_error": "In our tests of r²SCAN on three strongly magnetic metals, the net moment's fall with pressure was within 12% of the measured one in two of them, but three times too small in YFe₂, and in 29 crystals whose d ln m/d ln V was 1 or more, another meta-GGA found no magnetic order in half, and typically differed by a factor of two in the rest."}, "caution": "Some of these results are doubtful; see the notes after them.", "structure": {"cell": {"a": 5.637, "b": 7.761, "c": 12.999}, "sites": [["Y", "4d", 0.1246, 0.2465, 0.25], ["Y", "8e", 0.3615, 0.6046, 0.1044], ["Rh", "8e", 0.1437, 0.5277, 0.5882], ["Si", "4c", 0.1039, 0.25, 0], ["Si", "4d", 0.3573, 0.8944, 0.25]], "relaxed_in": "r²SCAN", "starting_structure": "a calculated one from the Materials Project"}, "values": {"log_moment_slope_with_log_volume": null, "hydrostatic_bulk_modulus_GPa": 100}, "ground_state": {"method": "r²SCAN", "program": "dft", "energy_above_hull_meV_per_atom": 0, "magnetic_order": "ferromagnetic", "kind_of_order_is_decided_in_this_method": false}, "notes_on_the_results": {"notes": ["With 2% less and more volume (steps of 0.02 in ln V), and the shape and atoms relaxed, in the same magnetic order, the pressure changes by +2.06 and −1.94 GPa, which is a bulk modulus of 100 GPa. Each 1% of volume changes a by 0.48%, b by 0.31% and c by 0.21%.", "The integral of the spin density's size, which is 0.10 μB per atom, changes by −3.43% when squeezed and by +1.80% when stretched. Those make no single slope, as where the spin state changes. The squeezed side alone gives a d ln m/d ln V of 1.72 and the stretched side 0.90, and neither counts as a result.", "The remaining notes are on the crystal's structure and ground state.", "The magnetic order is undecided, since a rougher run with opposed spins, which are slight within the atomic spheres, ended near or below parallel spins and wasn't followed up. DFT often gives a metal weak moments that the real one lacks, so this one's may not be real."]}, "run_times": {"this_property": ["r²SCAN relaxation in a fixed cell, 6 runs (28 atoms, 168 k-points, spin-polarised): from 80 s (1 step) to 4.1 min (6 steps) on 16 vCPUs (AMD EPYC), summing to 17 min."]}}